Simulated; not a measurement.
{"formula": "MnRh7", "space_group": "Fm-3m", "property": "Bader charges", "method": {"name": "r²SCAN, with Bader's analysis of the density", "program": "our DFT code", "known_error": "In our tests on over 100 crystals, our DFT code's and VASP's mean charges of an element differed by 0.01 e in the median, and by about 0.3 e at most, in perchlorates, where our DFT code's match a calculation with all the electrons."}, "notes": ["Sites are numbered by element in the order of the structure's list, and are given only where an element's atoms differ by 0.05 e or more.", "A Bader charge is not an oxidation state: in a salt it's usually smaller, and in an alloy it also counts how the atoms share the space.", "Our own script averages the atoms' charges, and gives any maximum of the density on a bond between two like atoms of a non-metal or metalloid to those atoms.", "Electrons between the atoms, as in an electride, count as an atom's unless the density has a maximum there.", "The remaining notes are on the crystal's structure and ground state.", "r²SCAN can give a metal moments that are too large, or that the real one lacks, and can choose the wrong order."], "caution": "The crystal's structure or ground state is in some doubt; see the notes after the results.", "values": {"mean_charges_e": {"Mn": 0.94, "Rh": -0.13}, "charges_of_unlike_sites_e": {"Rh1": -0.02, "Rh2": -0.15}, "mean_basin_volumes_Å3": {"Mn": 9.7, "Rh": 14.3}}, "structure": {"cell": {"a": 7.603}, "sites": [["Mn", "4a", 0, 0, 0], ["Rh", "4b", 0.5, 0.5, 0.5], ["Rh", "24d", 0, 0.25, 0.25]], "relaxed_in": "r²SCAN", "starting_structure": "a calculated one from the Open Quantum Materials Database"}, "ground_state": {"method": "r²SCAN", "program": "our DFT code", "energy_above_hull_meV_per_atom": 0, "magnetic_order": "antiferromagnetic"}, "notes_on_the_results": {"notes": ["The remaining notes are on the crystal's structure and ground state.", "In its magnetic order, a distortion strains the crystal by up to 0.2%, which is averaged out in the structure that is given."]}, "run_times": {"this_property": ["Our DFT code, r²SCAN single point with Bader charges (16 atoms, 392 k-points, spin-polarised): 23 s on 16 vCPUs (AMD EPYC)."]}}